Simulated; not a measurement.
{"formula": "C17H13F3O2S", "space_group": "P-1", "property": "electric field gradients and quadrupole couplings", "method": {"name": "r²SCAN+rVV10", "program": "dft", "known_error": "In our tests on 74 crystals, 83 quadrupole couplings of various elements lay typically 10% from the measured ones, and within 25% four times in five, though small ones can be far off."}, "notes": ["The gradients are for atoms at rest. Vzz is the tensor's principal value of largest size. A coupling is the size of eQVzz/h, for the isotope's tabulated quadrupole moment Q (Stone, IAEA, INDC(NDS)-0833, 2021). A site's number counts its element's sites in the structure's order.", "Our tests had no ²H. Where water or a CH₃, NH₃ or NH₄ group turns, a measured coupling is an average, and can be far smaller.", "The remaining notes are on the crystal's structure and ground state.", "In a crystal of molecules, the gap in r²SCAN+rVV10 was typically 35 to 45% narrower than by G₀W₀ in our tests."], "caution": "Some of these results are doubtful; see the notes after them.", "values": {"sites": {"C1": {"Vzz_1e21_V_per_m2": 3.34, "asymmetry": 0.21}, "C2": {"Vzz_1e21_V_per_m2": 2.16, "asymmetry": 0.71}, "C3": {"Vzz_1e21_V_per_m2": 2.87, "asymmetry": 0.09}, "C4": {"Vzz_1e21_V_per_m2": -2.6, "asymmetry": 0.46}, "C5": {"Vzz_1e21_V_per_m2": 1.56, "asymmetry": 0.7}, "C6": {"Vzz_1e21_V_per_m2": -2.62, "asymmetry": 0.66}, "C7": {"Vzz_1e21_V_per_m2": 2.99, "asymmetry": 0.18}, "C8": {"Vzz_1e21_V_per_m2": 2.88, "asymmetry": 0.05}, "C9": {"Vzz_1e21_V_per_m2": 3.42, "asymmetry": 0.15}, "C10": {"Vzz_1e21_V_per_m2": 2.99, "asymmetry": 0.15}, "C11": {"Vzz_1e21_V_per_m2": -1.55, "asymmetry": 0.5}, "C12": {"Vzz_1e21_V_per_m2": 2.53, "asymmetry": 0.27}, "C13": {"Vzz_1e21_V_per_m2": 3.55, "asymmetry": 0.81}, "C14": {"Vzz_1e21_V_per_m2": 0.79, "asymmetry": 0.26}, "C15": {"Vzz_1e21_V_per_m2": 3.28, "asymmetry": 0.17}, "C16": {"Vzz_1e21_V_per_m2": 2.63, "asymmetry": 0.22}, "C17": {"Vzz_1e21_V_per_m2": -4.05, "asymmetry": 0.08}, "H1": {"Vzz_1e21_V_per_m2": 2.86, "asymmetry": 0.05, "isotope": "2H", "quadrupole_coupling_size_MHz": 0.198, "highest_NQR_line_MHz": 0.151}, "H2": {"Vzz_1e21_V_per_m2": 2.85, "asymmetry": 0.06, "isotope": "2H", "quadrupole_coupling_size_MHz": 0.197, "highest_NQR_line_MHz": 0.151}, "H3": {"Vzz_1e21_V_per_m2": 2.87, "asymmetry": 0.07, "isotope": "2H", "quadrupole_coupling_size_MHz": 0.199, "highest_NQR_line_MHz": 0.152}, "H4": {"Vzz_1e21_V_per_m2": 2.75, "asymmetry": 0.03, "isotope": "2H", "quadrupole_coupling_size_MHz": 0.19, "highest_NQR_line_MHz": 0.144}, "H5": {"Vzz_1e21_V_per_m2": 2.84, "asymmetry": 0.1, "isotope": "2H", "quadrupole_coupling_size_MHz": 0.196, "highest_NQR_line_MHz": 0.152}, "H6": {"Vzz_1e21_V_per_m2": 2.87, "asymmetry": 0.06, "isotope": "2H", "quadrupole_coupling_size_MHz": 0.198, "highest_NQR_line_MHz": 0.152}, "H7": {"Vzz_1e21_V_per_m2": 2.81, "asymmetry": 0.04, "isotope": "2H", "quadrupole_coupling_size_MHz": 0.194, "highest_NQR_line_MHz": 0.147}, "H8": {"Vzz_1e21_V_per_m2": 2.85, "asymmetry": 0.07, "isotope": "2H", "quadrupole_coupling_size_MHz": 0.197, "highest_NQR_line_MHz": 0.151}, "H9": {"Vzz_1e21_V_per_m2": 2.91, "asymmetry": 0.08, "isotope": "2H", "quadrupole_coupling_size_MHz": 0.201, "highest_NQR_line_MHz": 0.155}, "H10": {"Vzz_1e21_V_per_m2": 2.9, "asymmetry": 0.06, "isotope": "2H", "quadrupole_coupling_size_MHz": 0.2, "highest_NQR_line_MHz": 0.154}, "H11": {"Vzz_1e21_V_per_m2": 2.83, "asymmetry": 0.05, "isotope": "2H", "quadrupole_coupling_size_MHz": 0.195, "highest_NQR_line_MHz": 0.149}, "H12": {"Vzz_1e21_V_per_m2": 2.84, "asymmetry": 0.07, "isotope": "2H", "quadrupole_coupling_size_MHz": 0.196, "highest_NQR_line_MHz": 0.15}, "H13": {"Vzz_1e21_V_per_m2": 2.33, "asymmetry": 0.16, "isotope": "2H", "quadrupole_coupling_size_MHz": 0.161, "highest_NQR_line_MHz": 0.127}, "O1": {"Vzz_1e21_V_per_m2": -12.8, "asymmetry": 0.41, "Vzz_axis": "at 87° to its shortest bond (to C)", "isotope": "17O", "quadrupole_coupling_size_MHz": 7.91, "highest_NQR_line_MHz": 2.3}, "O2": {"Vzz_1e21_V_per_m2": 12.5, "asymmetry": 0.18, "Vzz_axis": "at 47° to the line to its nearest atom, an H", "isotope": "17O", "quadrupole_coupling_size_MHz": 7.73, "highest_NQR_line_MHz": 2.3}, "S": {"Vzz_1e21_V_per_m2": -24.1, "asymmetry": 0.79, "isotope": "33S", "quadrupole_coupling_size_MHz": 40.4, "highest_NQR_line_MHz": 22.2}, "F1": {"Vzz_1e21_V_per_m2": 27.3, "asymmetry": 0.05}, "F2": {"Vzz_1e21_V_per_m2": 27.5, "asymmetry": 0.04}, "F3": {"Vzz_1e21_V_per_m2": 27.2, "asymmetry": 0.05}}}, "structure": {"cell": {"a": 6.083, "b": 9.747, "c": 13.046, "alpha": 76.27, "beta": 86.35, "gamma": 88.94}, "sites": [["C", "2i", 0.004, 0.2298, 0.4447], ["C", "2i", 0.0123, 0.0342, 0.8406], ["C", "2i", 0.0225, 0.2195, 0.1302], ["C", "2i", 0.0601, 0.7483, 0.3743], ["C", "2i", 0.0634, 0.2863, 0.528], ["C", "2i", 0.0896, 0.8272, 0.1611], ["C", "2i", 0.1115, 0.0894, 0.1241], ["C", "2i", 0.1755, 0.8588, 0.5438], ["C", "2i", 0.1932, 0.7691, 0.8288], ["C", "2i", 0.2302, 0.0228, 0.8021], ["C", "2i", 0.2391, 0.807, 0.0858], ["C", "2i", 0.2432, 0.836, 0.3646], ["C", "2i", 0.2522, 0.3826, 0.5123], ["C", "2i", 0.2852, 0.6302, 0.8167], ["C", "2i", 0.2998, 0.8906, 0.4479], ["C", "2i", 0.3189, 0.8923, 0.7971], ["C", "2i", 0.3716, 0.6755, 0.0935], ["H", "2i", 0.1014, 0.2575, 0.3703], ["H", "2i", 0.1224, 0.3138, 0.1038], ["H", "2i", 0.2175, 0.9022, 0.609], ["H", "2i", 0.2315, 0.6052, 0.7447], ["H", "2i", 0.2729, 0.8887, 0.0143], ["H", "2i", 0.2809, 0.0829, 0.0945], ["H", "2i", 0.2294, 0.5443, 0.8827], ["H", "2i", 0.3275, 0.1182, 0.7756], ["H", "2i", 0.3418, 0.8608, 0.2906], ["H", "2i", 0.4432, 0.9582, 0.4372], ["H", "2i", 0.4647, 0.6311, 0.8108], ["H", "2i", 0.4883, 0.885, 0.767], ["H", "2i", 0.5082, 0.4509, 0.4252], ["O", "2i", 0.2844, 0.4546, 0.5761], ["O", "2i", 0.3803, 0.3853, 0.427], ["S", "2i", 0.0058, 0.3165, 0.7357], ["F", "2i", 0.2524, 0.5618, 0.0876], ["F", "2i", 0.476, 0.6385, 0.1843], ["F", "2i", 0.4701, 0.3071, 0.986]], "relaxed_in": "r²SCAN+rVV10", "starting_structure": "a measured one from the Crystallography Open Database"}, "ground_state": {"method": "r²SCAN+rVV10", "program": "dft", "energy_above_hull_meV_per_atom": 220, "magnetic_order": "none"}, "notes_on_the_results": {"notes": ["By Löwdin's projections, O1's p orbital along the axis of Vzz holds 1.79 electrons, and the two across it 1.49 each on average; O2's p orbital along the axis of Vzz holds 1.36 electrons, and the two across it 1.73 each on average. These counts move charge from anions to cations, so they compare only between sites with like neighbours, and to about 0.03 electron. In our tests such counts followed large changes of a gradient, but not always those of about 10%.", "Where the asymmetry is near 1, Vzz's sign and axis say little.", "The remaining notes are on the crystal's structure and ground state.", "Its volume ends 6% smaller than in the measured structure from which it began. The calculation leaves out thermal and zero-point expansion."]}, "run_times": {"this_property": ["r²SCAN+rVV10 single point with electric field gradients (72 atoms, 64 k-points): 49 s on 16 vCPUs (Intel Xeon).", "r²SCAN+rVV10 single point (72 atoms, 64 k-points): 63 s on 16 vCPUs (Intel Xeon).", "Together these used 30 vCPU-minutes."]}}